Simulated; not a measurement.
{"formula": "MgTiIrCu", "space_group": "F-43m", "property": "band gap", "method": {"name": "HSE06, without phonons or spin–orbit coupling", "program": "our DFT code", "known_error": "In our tests HSE06 closed several narrow gaps, of up to 0.3 eV, and an optical one of 0.75 eV. A zero can also be false where the real crystal has a lower symmetry."}, "values": {"band_gap_eV": 0.0, "band_gap_with_spin_orbit_eV": null}, "structure": {"cell": {"a": 6.153}, "sites": [["Mg", "4a", 0, 0, 0], ["Ti", "4b", 0.5, 0.5, 0.5], ["Ir", "4c", 0.25, 0.25, 0.25], ["Cu", "4d", 0.75, 0.75, 0.75]], "relaxed_in": "r²SCAN", "starting_structure": "a calculated one from the Alexandria database"}, "ground_state": {"method": "r²SCAN", "program": "our DFT code", "energy_above_hull_meV_per_atom": 70, "band_gap_eV": 0.0, "band_gap_with_spin_orbit_eV": 0.0, "magnetic_order": "none"}, "repeats": [{"of": "relaxation and ground state", "report": ["Where the record gives no value, any figure that this repeat has for it isn't a value either.", "VASP relaxed MgTiIrCu again in r²SCAN, from our DFT code's structure but with its own starting spins, with VASP's own PAW files and energies of the elements. Our DFT code's values are in brackets.", "It has space group F-43m, with a = 6.151 Å (6.153 Å).", "Formation energy: −0.471 eV per atom (−0.463).", "Volume: 14.54 Å³ per atom (14.56).", "Gap in HSE06: 0.00 eV (0.00).", "Gap in r²SCAN: 0.00 eV (0.00)."], "run_times": {"this_calculation": ["The learned potential PET-OMat, finite-difference Hessian to precondition DFT's relaxation, 2 runs (4 atoms): 10 to 12 s each on 4 vCPUs (AMD EPYC).", "Our DFT code, HSE06 single point with band energies (4 atoms, 4×4×4 k-mesh, bands at 2 k-points): 7 s on 16 vCPUs (AMD EPYC)."]}}], "notes_on_the_results": {"notes": ["HSE06 with spin–orbit coupling wasn't run, since so plain a metal would have no gap with it either."]}, "run_times": {"this_property": ["Our DFT code, HSE06 single point with band energies (4 atoms, 6×6×6 k-mesh, bands at 2 k-points): 11 s on 16 vCPUs (AMD EPYC)."]}}